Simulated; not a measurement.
{"formula": "C2H5Cl", "space_group": "P2_1/c", "property": "effective masses", "method": {"name": "r²SCAN+rVV10 without spin–orbit coupling or phonons, as the bare bands' conductivity masses, averaged over each edge's carriers at 300 K", "program": "The DFT code and BoltzTraP2 26.3.1"}, "notes": ["A carrier's mass is the harmonic mean over directions.", "The distance to the next band is the least at one k-point, among the states within 0.1 eV of the edge.", "Coordinates of k are in the reciprocal axes of the conventional cell.", "The remaining notes are on the crystal's structure and ground state.", "In a crystal of molecules, the gap in r²SCAN+rVV10 was typically 35 to 45% narrower than by G₀W₀ in our tests."], "values": {"electron_mass_mₑ": 3.3, "electron_masses_by_direction_mₑ": {"along a": 1.4, "along b": 8.5, "normal to the ab plane": 11}, "electron_density_of_states_mass_mₑ": 3.9, "effective_density_of_conduction_states_at_300_K_per_cm3": 1.9e+20, "conduction_bottom_at": "zone-boundary point k = (0.5, 0, 0)", "distance_to_the_next_conduction_band_eV": 0.0, "hole_mass_mₑ": 4.3, "hole_masses_by_direction_mₑ": {"at 3° from a": 2.1, "at 3° from the normal to the ab plane": 8.2, "along b": 10}, "hole_density_of_states_mass_mₑ": 7.2, "effective_density_of_valence_states_at_300_K_per_cm3": 4.8e+20, "valence_top_at": "near k = (0.45, 0, −0.29)", "distance_to_the_next_valence_band_eV": 0.0}, "structure": {"cell": {"a": 5.221, "b": 9.58, "c": 7.629, "beta": 123.09}, "sites": [["C", "4e", 0.0109, 0.2447, 0.1648], ["C", "4e", 0.2017, 0.1323, 0.7912], ["H", "4e", 0.0638, 0.0473, 0.7915], ["H", "4e", 0.1017, 0.7019, 0.2613], ["H", "4e", 0.1646, 0.7241, 0.9943], ["H", "4e", 0.152, 0.1629, 0.1598], ["H", "4e", 0.3777, 0.1604, 0.9513], ["Cl", "4e", 0.4059, 0.059, 0.6814]], "relaxed_in": "r²SCAN+rVV10", "starting_structure": "a measured one from the Crystallography Open Database"}, "ground_state": {"method": "r²SCAN+rVV10", "program": "dft", "energy_above_hull_meV_per_atom": 45, "magnetic_order": "none"}, "notes_on_the_results": {"notes": ["The remaining notes are on the crystal's structure and ground state.", "Its volume ends 10% smaller than in the measured structure from which it began. The calculation leaves out thermal and zero-point expansion."], "on_the_method": {"known_error": "We have no test on crystals of molecules or on bands as narrow as its electrons' and holes', whose masses depend strongly on the functional, and whose real carriers often hop as small polarons."}}, "run_times": {"this_property": ["r²SCAN+rVV10 single point with band energies, 5 runs (32 atoms, 36 k-points): from 7 s (bands at 58 k-points) to 23 s (bands at 272 k-points) on 16 vCPUs, summing to 61 s.", "BoltzTraP2, band interpolation and Boltzmann transport (32 atoms, 10 bands, 456 irreducible k-points): 7 s on 4 vCPUs (Intel Xeon).", "Together these used 17 vCPU-minutes."]}}